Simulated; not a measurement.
{"material": "amorphous B₅₄Mg₃₄Si₁₂ oxide", "family": "silicate glasses and oxynitrides", "design": {"base": "B", "second": "Mg", "second_percent": 34, "third": "Si", "third_percent": 12, "fourth": null, "fourth_percent": 0, "nitrogen": 0}, "nominal_atomic_percent": {"B": 22.59, "Mg": 14.23, "O": 58.16, "Si": 5.02}, "method": "One cell of this glass, which learned potentials quenched from the melt and DFT then relaxed. One cell's values scatter about the glass's. Springs kept the hot anions from pairing. So fast a quench leaves more disorder than a real glass has, and the composition may really crystallise or unmix. VASP then calculated the cells in r²SCAN+rVV10 at one k-point, without spin. A cell counts as relaxed if no force is over 0.15 eV/Å. A learned potential proposes how the ions follow a strain or a field, and directions in which it slides are pinned. That can leave one cell's modulus a fifth too high. The moduli are Voigt's averages, an upper bound. Neighbours are counted within 1.32 times the cation's usual distance to its three nearest anions, and their means are over the cations. The mean bond length averages each kind of bond's median. The formation energy is from the elements' crystals and molecules, whose runs had their own cutoff and k-meshes, with no correction. The electrons' responses are plain r²SCAN's. The spectrum is of independent electrons on a finer mesh, with the empty bands raised by HSE06's shift. Tauc's line is fitted where α is 30,000 to 200,000 per cm, and no gap is given where it ends well below the cells' lowest transitions. The index is at 633 nm, from ε∞ in a finite field, with that spectrum's dispersion.", "check_against_measurements": {"summary": "Against measurements on dense films and bulk glasses of oxides and oxynitrides, this method's mean error, and its root-mean-square error in a change, were: density 1% low and 5% (45 cases); Young's modulus 18% low and 21% (29 cases); index 1% high and 3% (34 cases); dielectric constant κ 3% low and 37% (76 cases); Tauc gap 13% low and 23% (31 cases, and 1 with no value). Over amorphous materials of all sorts, they were 1% high and 2% for 50 bond lengths, and 1% high and 13% for 53 coordination numbers. No formation energy or thermal conductivity was compared.", "properties": {"density": {"bar": "met", "least_change_taken_as_resolved": "12%"}, "Young's modulus": {"bar": "missed, with an error in a change of 21% (23% among films), against a bar of 11% and 64% for predicting no change", "least_change_taken_as_resolved": "26%"}, "refractive index": {"bar": "missed, with an error in a change of 4.1% among films, against a bar of 3.5% and 19% for predicting no change", "least_change_taken_as_resolved": "7%"}, "dielectric constant κ": {"bar": "missed, with an error in a change of 37% (45% among films), against a bar of 15% and 90% for predicting no change", "least_change_taken_as_resolved": "57%"}, "Tauc gap": {"bar": "missed, with an error in a change of 23%, against a bar of 9% and 39% for predicting no change", "least_change_taken_as_resolved": "26%"}, "mean bond length": {"bar": "missed, with an error in a change of 2.7% among films, against a bar of 2% and 22% for predicting no change", "least_change_taken_as_resolved": "4%"}, "mean coordination number": {"bar": "missed, with an error in a change of 13% (15% among films), against a bar of 10% and 69% for predicting no change", "least_change_taken_as_resolved": "17%"}}}, "atoms_in_the_cell": {"B": 22, "Mg": 14, "O": 57, "Si": 5}, "density_g_per_cm3": 2.42, "youngs_modulus_gpa": 67.969, "mean_coordination": 3.78, "mean_bond_length_angstrom": 1.691, "formation_energy_ev_per_atom": -2.731, "static_dielectric_constant": 5.257, "refractive_index": 1.555, "tauc_gap_ev": 6.577, "bulk_modulus_gpa": 54.166, "shear_modulus_gpa": 26.327, "electronic_dielectric_constant": 2.387, "hse06_gap_between_levels_at_gamma_ev": 5.82, "failures": [], "structure_from_the_learned_potential": {"cubic_cell_side_angstrom": 10.466, "positions_angstrom": {"B": [[4.682, 9.499, 8.743], [4.651, 6.58, 1.352], [6.339, 8.577, 1.176], [0.759, 8.108, 7.112], [1.037, 2.008, 9.41], [7.106, 6.124, 4.508], [4.281, 4.47, 2.81], [7.413, 4.499, 2.344], [2.086, 0.929, 2.12], [6.305, 8.142, 7.913], [7.312, 2.129, 7.286], [9.372, 0.437, 4.683], [5.035, 1.099, 7.282], [4.565, 7.569, 6.096], [4.328, 2.171, 1.643], [7.935, 4.84, 0.115], [2.774, 3.532, 8.44], [3.08, 2.398, 6.143], [4.389, 9.235, 4.422], [0.688, 9.367, 2.494], [8.786, 7.872, 7.408], [6.23, 0.571, 1.365]], "Mg": [[6.106, 3.822, 5.101], [4.167, 6.588, 8.684], [0.091, 3.325, 1.415], [2.949, 4.678, 0.251], [0.727, 2.344, 4.213], [1.546, 9.738, 5.072], [3.518, 5.938, 4.725], [9.232, 8.139, 3.571], [7.03, 5.324, 7.584], [6.963, 8.971, 5.302], [9.55, 0.196, 8.253], [9.253, 3.385, 8.692], [4.449, 1.178, 4.275], [2.384, 10.057, 8.324]], "O": [[7.692, 4.485, 9.33], [4.069, 6.269, 0.206], [1.204, 5.164, 0.918], [3.305, 10.031, 4.491], [8.841, 6.501, 7.413], [8.547, 1.801, 7.753], [2.535, 3.079, 7.167], [3.399, 4.644, 8.791], [9.09, 9.749, 9.801], [6.512, 5.714, 5.65], [7.645, 8.551, 7.328], [8.69, 9.745, 4.725], [5.574, 9.847, 4.219], [8.856, 1.599, 4.076], [9.896, 9.298, 1.887], [5.793, 9.839, 0.967], [10.423, 2.524, 10.041], [9.883, 5.821, 5.158], [5.482, 7.624, 1.595], [5.978, 9.203, 8.844], [10.018, 7.377, 0.182], [10.042, 6.401, 2.625], [0.988, 0.859, 8.681], [0.172, 0.65, 5.134], [1.184, 1.893, 2.27], [10.294, 4.304, 7.396], [0.732, 8.722, 3.663], [4.046, 3.559, 1.718], [7.169, 5.012, 3.581], [3.626, 8.71, 8.995], [1.809, 5.765, 4.071], [6.96, 3.373, 6.86], [4.26, 0.323, 8.129], [7.567, 7.352, 4.248], [1.711, 9.012, 6.86], [5.467, 8.43, 6.643], [7.683, 8.293, 1.111], [9.943, 8.646, 7.358], [6.375, 1.076, 7.32], [1.757, 10.073, 1.969], [5.502, 1.76, 1.122], [7.955, 3.23, 2.267], [4.372, 4.152, 4.105], [4.405, 1.858, 6.301], [0.0, 3.929, 3.356], [4.27, 7.85, 4.732], [7.383, 0.7, 2.078], [7.062, 5.104, 1.161], [6.134, 6.849, 8.384], [3.936, 6.529, 6.632], [2.251, 2.76, 9.519], [6.215, 2.174, 3.996], [3.487, 1.221, 2.171], [4.348, 5.808, 2.51], [9.289, 4.868, 0.527], [2.553, 2.185, 4.951], [0.939, 6.767, 7.09]], "Si": [[9.141, 8.76, 0.515], [10.341, 6.04, 1.031], [7.552, 1.907, 3.159], [10.183, 5.718, 6.76], [0.309, 5.429, 3.825]]}}, "structure_relaxed_by_dft": {"cubic_cell_side_angstrom": 10.382, "positions_angstrom": {"B": [[4.671, 9.423, 8.752], [4.697, 6.519, 1.434], [6.357, 8.49, 1.04], [0.785, 8.032, 6.989], [1.101, 2.051, 9.325], [7.049, 6.029, 4.434], [4.263, 4.396, 2.82], [7.381, 4.406, 2.309], [2.093, 1.023, 2.181], [6.246, 8.072, 7.834], [7.186, 2.083, 7.238], [9.123, 0.399, 4.834], [4.94, 0.989, 7.174], [4.421, 7.513, 6.088], [4.339, 2.182, 1.612], [7.882, 4.827, 0.116], [2.878, 3.56, 8.376], [2.906, 2.2, 6.164], [4.252, 9.07, 4.296], [0.611, 9.543, 2.411], [8.702, 7.756, 7.234], [6.194, 0.539, 1.282]], "Mg": [[6.056, 3.736, 5.044], [4.128, 6.568, 8.708], [0.117, 3.327, 1.472], [2.948, 4.633, 0.263], [0.401, 2.384, 4.351], [1.504, 10.093, 5.192], [3.519, 5.79, 4.778], [9.121, 8.215, 3.476], [6.933, 5.254, 7.531], [6.794, 8.782, 5.218], [9.625, 0.238, 7.778], [9.201, 3.319, 8.66], [4.552, 1.012, 4.166], [2.339, 9.92, 8.404]], "O": [[7.657, 4.443, 9.251], [4.023, 6.246, 0.329], [1.232, 5.1, 0.975], [3.209, 9.913, 4.351], [8.775, 6.39, 7.403], [8.4, 1.795, 7.751], [2.709, 3.164, 7.083], [3.498, 4.664, 8.76], [9.309, 9.638, 9.419], [6.402, 5.66, 5.57], [7.545, 8.419, 7.167], [8.383, 9.692, 4.648], [5.474, 9.62, 4.052], [8.921, 1.529, 3.962], [9.809, 9.258, 1.724], [5.732, 9.733, 0.885], [0.038, 2.532, 10.019], [9.859, 5.878, 5.167], [5.606, 7.514, 1.596], [5.976, 9.14, 8.773], [10.081, 7.327, 0.087], [10.053, 6.492, 2.613], [1.065, 0.972, 8.502], [10.127, 0.639, 5.715], [1.208, 1.973, 2.477], [10.253, 4.196, 7.309], [0.55, 9.201, 3.707], [4.064, 3.562, 1.668], [7.165, 4.868, 3.57], [3.632, 8.62, 9.045], [1.84, 5.671, 4.037], [6.787, 3.325, 6.824], [4.211, 0.322, 8.149], [7.528, 7.241, 4.14], [1.722, 8.983, 6.833], [5.329, 8.395, 6.601], [7.686, 8.267, 0.79], [9.839, 8.508, 6.991], [6.279, 1.0, 7.139], [1.706, 10.143, 1.801], [5.484, 1.74, 1.052], [7.935, 3.142, 2.177], [4.278, 3.954, 4.094], [4.224, 1.609, 6.143], [10.248, 3.984, 3.38], [4.122, 7.721, 4.711], [7.357, 0.628, 1.994], [6.987, 5.036, 1.159], [6.065, 6.786, 8.324], [3.844, 6.462, 6.656], [2.324, 2.8, 9.455], [6.265, 2.064, 3.971], [3.511, 1.275, 2.231], [4.457, 5.736, 2.615], [9.225, 4.898, 0.562], [2.058, 1.805, 5.226], [0.988, 6.693, 7.158]], "Si": [[9.185, 8.722, 0.283], [10.32, 6.04, 1.022], [7.574, 1.822, 3.074], [10.15, 5.657, 6.762], [0.313, 5.459, 3.814]]}}, "run_times": ["melt and quench on the learned potential PET-MAD-S 1.6 (with VASP's single points, to correct its pressure), 6 runs (98 to 103 atoms): 4,554 to 5,441 s each on 4 vCPUs (AMD EPYC).", "r²SCAN+rVV10 relaxation in VASP, 6 runs (98 to 103 atoms): 169 to 595 s each on 16 vCPUs (AMD EPYC, Intel Xeon).", "r²SCAN response to a field in VASP, 4 runs (98 atoms): 343 to 894 s each on 16 vCPUs (AMD EPYC, Intel Xeon).", "r²SCAN+rVV10 force constants in VASP, 4 runs (98 atoms): 319 to 505 s each on 16 vCPUs (AMD EPYC, Intel Xeon).", "r²SCAN+rVV10 elastic constants in VASP, 5 runs (98 to 103 atoms): 552 to 757 s each on 16 vCPUs (AMD EPYC, Intel Xeon).", "HSE06 levels in VASP, 4 runs (98 atoms): 77 to 117 s each on 16 vCPUs (AMD EPYC, Intel Xeon).", "r²SCAN optical spectrum in VASP, 4 runs (98 atoms): 221 to 374 s each on 16 vCPUs (AMD EPYC, Intel Xeon).", "r²SCAN+rVV10 elastic constants in VASP, with no result: 684 s on 16 vCPUs (AMD EPYC)."]}